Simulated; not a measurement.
{"conductor": "TaC (rock salt)", "space_group": "Fm-3m (225)", "shape": "a free-standing (111) film with both faces ending in Ta", "atoms_in_the_bare_cut's_repeat": "Ta5C4", "nominal_thickness_nm_at_r²SCAN's_lattice": 1.16, "series": ["The (111) films of TaC (rock salt) with both faces ending in Ta", "Conductors' bare films of about 1.15 nm in thickness"], "about": "The ballistic conductance counts the channels that are open along the current, with the atoms at rest. It's the most that this perfect periodic structure could pass, with ideal contacts, and isn't a resistivity: a real line conducts far less once it's longer than a mean free path, and roughness can scatter its surface's states most.", "method": "Plane-wave PAW DFT in VASP, in r²SCAN, PBEsol, RPBE and PBEsol+SOC, at 450 eV, with the datasets C and Ta_pv, about 15 Å of vacuum and no dipole correction. The structure is r²SCAN's, and in PBEsol and RPBE it's scaled evenly to that method's own bulk volume, without being relaxed again. PBEsol+SOC adds spin–orbit coupling to PBEsol's converged potential, without further self-consistency. The self-consistent run, which gives the work function, has a Gaussian smearing of 0.06 eV, and k-points that span 60 Å or more. In its fixed potential we took the bands and their slopes at 787 k-points in r²SCAN, on a mesh that is 3 times as fine near the Fermi level. Our own script then continued each level linearly across its cell of that mesh, found the chemical potential at 300 K, and averaged the number of open channels over the electrons' energies. The bulk's values are calculated likewise, along the same direction. The nominal thickness is that of a layer that holds the conductor's atoms at the bulk's mean volume for an atom. The excess energy is at 0 K, over as much of the bulk crystal as its atoms make, with the rest as Ta metal. That is a lower bound, as the conductor may form a richer compound before it can stand beside that element. 1 fΩ m² is 10⁻¹⁵ Ω m², and one quantum is 77.5 µS.", "structure_found_by": "It's a flat cut through the crystal. It keeps r²SCAN's bulk lattice along its plane, in the shortest repeat. PBEsol relaxed all its atoms, both as cut and from a shaken start with no symmetry. The shaken one ended no lower, to within 5 meV, so r²SCAN then relaxed the other. Longer repeats and other packings weren't searched, so it needn't be the lowest form, and a real film might reconstruct or break up. r²SCAN's relaxation has 0.1 eV of smearing, and k-points that span 40 Å or more. With those it also tried a start with parallel moments and one with mixed signs. No moment of 0.1 μB stayed that lowers the cell by 3 meV, so the final runs start with no spin.", "tests": "Our sums gave free electrons' exact conductance within 1% in one, two and three dimensions, but they can miscount at a node or a small gap, usually upwards, unless the mesh there is very fine. Several metals' bulk conductances are within about 1% of those that a second code, our DFT code, gave by another method, and CoSi's and CuAl2's within 3%. A finer mesh moved most tested bulks' by at most about 1%. In seven films, of Cu, Ru, Mo, NiAl, MoP, CoSi and NbAs, a cutoff of 600 eV, 5 Å more vacuum, denser k-points or a finer mesh for the bands moved r²SCAN's conductance by at most 1.1%, its excess energy by 0.4% and its work function by 0.03 eV (0.7%). ", "lab_check": "The conductance hasn't been checked against measurements. The work functions missed our check, on 24 clean faces of ten elements, in films of 1.5 nm or more, against Derry, Kern and Worth's recommended values (as arXiv:1902.07811 quotes them). On average r²SCAN's were 0.28 eV (5.9%) off, PBEsol's 0.20 eV (4.2%) and RPBE's 0.41 eV (8.7%), mostly too low, where our mark was 5%. Their changes between faces were 38 to 43% off, against a mark of 35%, though about 89% had the right sign.", "results": {"r²SCAN": {"ballistic_conductance_along": {"[10-1]": {"in_quanta_of_2e2_over_h_per_nm_of_width": 6.59, "per_area_of_the_cross_section_per_fOhm_m2": 0.44, "the_bulk's_per_fOhm_m2": 1.07, "over_the_bulk's": 0.41, "quanta_with_the_chemical_potential_shifted_by_eV": {"-0.2": 5.19, "-0.1": 4.97, "+0.1": 8.67, "+0.2": 9.44}, "conductivity_over_the_bulk's_if_all_states_had_one_lifetime": 0.173}, "[1-21]": {"in_quanta_of_2e2_over_h_per_nm_of_width": 6.48, "per_area_of_the_cross_section_per_fOhm_m2": 0.432, "the_bulk's_per_fOhm_m2": 1.11, "over_the_bulk's": 0.391, "quanta_with_the_chemical_potential_shifted_by_eV": {"-0.2": 5.11, "-0.1": 4.81, "+0.1": 8.52, "+0.2": 8.96}, "conductivity_over_the_bulk's_if_all_states_had_one_lifetime": 0.173}}, "density_of_states_at_the_chemical_potential_per_eV_and_atom_of_the_conductor": 0.355, "the_bulk's_density_of_states": 0.3, "work_function_eV": 4.8, "excess_energy_eV_per_atom": 0.245, "excess_energy_per_nominal_surface_J_m2": 2.04}, "PBEsol": {"lengths_scaled_by": 0.9945, "ballistic_conductance_along": {"[10-1]": {"in_quanta_of_2e2_over_h_per_nm_of_width": 6.15, "per_area_of_the_cross_section_per_fOhm_m2": 0.413, "the_bulk's_per_fOhm_m2": 1.08, "over_the_bulk's": 0.382, "quanta_with_the_chemical_potential_shifted_by_eV": {"-0.2": 8.19, "-0.1": 6.69, "+0.1": 8.17, "+0.2": 9.56}, "conductivity_over_the_bulk's_if_all_states_had_one_lifetime": 0.159}, "[1-21]": {"in_quanta_of_2e2_over_h_per_nm_of_width": 6.07, "per_area_of_the_cross_section_per_fOhm_m2": 0.408, "the_bulk's_per_fOhm_m2": 1.12, "over_the_bulk's": 0.365, "quanta_with_the_chemical_potential_shifted_by_eV": {"-0.2": 8.11, "-0.1": 6.54, "+0.1": 8.03, "+0.2": 9.19}, "conductivity_over_the_bulk's_if_all_states_had_one_lifetime": 0.159}}, "density_of_states_at_the_chemical_potential_per_eV_and_atom_of_the_conductor": 0.424, "the_bulk's_density_of_states": 0.309, "work_function_eV": 4.81, "excess_energy_eV_per_atom": 0.253, "excess_energy_per_nominal_surface_J_m2": 2.14}, "RPBE": {"lengths_scaled_by": 1.0068, "ballistic_conductance_along": {"[10-1]": {"in_quanta_of_2e2_over_h_per_nm_of_width": 6.29, "per_area_of_the_cross_section_per_fOhm_m2": 0.417, "the_bulk's_per_fOhm_m2": 1.06, "over_the_bulk's": 0.394, "quanta_with_the_chemical_potential_shifted_by_eV": {"-0.2": 7.47, "-0.1": 5.64, "+0.1": 8.24, "+0.2": 9.42}, "conductivity_over_the_bulk's_if_all_states_had_one_lifetime": 0.164}, "[1-21]": {"in_quanta_of_2e2_over_h_per_nm_of_width": 6.21, "per_area_of_the_cross_section_per_fOhm_m2": 0.412, "the_bulk's_per_fOhm_m2": 1.09, "over_the_bulk's": 0.377, "quanta_with_the_chemical_potential_shifted_by_eV": {"-0.2": 7.38, "-0.1": 5.49, "+0.1": 8.12, "+0.2": 8.98}, "conductivity_over_the_bulk's_if_all_states_had_one_lifetime": 0.164}}, "density_of_states_at_the_chemical_potential_per_eV_and_atom_of_the_conductor": 0.411, "the_bulk's_density_of_states": 0.321, "work_function_eV": 4.59, "excess_energy_eV_per_atom": 0.215, "excess_energy_per_nominal_surface_J_m2": 1.77}, "PBEsol+SOC": {"lengths_scaled_by": 0.9945, "ballistic_conductance_along": {"[10-1]": {"in_quanta_of_2e2_over_h_per_nm_of_width": 5.92, "per_area_of_the_cross_section_per_fOhm_m2": 0.397, "the_bulk's_per_fOhm_m2": 1.08, "over_the_bulk's": 0.368, "quanta_with_the_chemical_potential_shifted_by_eV": {"-0.2": 7.99, "-0.1": 6.5, "+0.1": 7.65, "+0.2": 8.49}, "conductivity_over_the_bulk's_if_all_states_had_one_lifetime": 0.143}, "[1-21]": {"in_quanta_of_2e2_over_h_per_nm_of_width": 5.82, "per_area_of_the_cross_section_per_fOhm_m2": 0.391, "the_bulk's_per_fOhm_m2": 1.11, "over_the_bulk's": 0.351, "quanta_with_the_chemical_potential_shifted_by_eV": {"-0.2": 7.92, "-0.1": 6.33, "+0.1": 7.58, "+0.2": 8.21}, "conductivity_over_the_bulk's_if_all_states_had_one_lifetime": 0.143}}, "density_of_states_at_the_chemical_potential_per_eV_and_atom_of_the_conductor": 0.405, "the_bulk's_density_of_states": 0.312}}, "agreement_on_the_conductance_per_area": {"[10-1]": {"range_across_methods_as_percent_of_their_mean": 10, "it_is": "below the bulk's in every method"}, "[1-21]": {"range_across_methods_as_percent_of_their_mean": 10, "it_is": "below the bulk's in every method"}}, "inside_the_film": {"about": "In r²SCAN. The shares of the conductance along [10-1] weigh each state by its projections on the atoms' spheres, which favour d orbitals.", "layers": 9, "spacings_of_the_top_layers_in_the_bulk_and_here_A": [[1.29, 1.105], [1.29, 1.325], [1.29, 1.318]], "percent_of_the_conductance_by_layer_from_the_top": [["Ta", 19.4], ["C", 2.5], ["Ta", 13.5], ["C", 3.2], ["Ta", 22.9], ["C", 3.2], ["Ta", 13.5], ["C", 2.5], ["Ta", 19.4]]}, "structure_in_r²SCAN": {"repeat_A": [[3.1587, 0.0, 0.0], [1.5793, 2.7355, 0.0]], "currents'_directions": {"[10-1]": [1.0, 0.0, 0.0], "[1-21]": [0.0, -1.0, 0.0]}, "atoms_A": [["Ta", 1.579, 0.912, 7.626], ["C", 3.159, 1.824, 8.731], ["Ta", 0.0, 0.0, 10.056], ["C", 1.579, 0.912, 11.374], ["Ta", 3.159, 1.824, 12.65], ["C", 0.0, 0.0, 13.926], ["Ta", 1.579, 0.912, 15.244], ["C", 3.159, 1.824, 16.569], ["Ta", 0.0, 0.0, 17.674]]}, "run_times": ["r²SCAN relaxation of a bulk crystal, in VASP, 4 runs (1 to 2 atoms): 11 to 32 s each on 16 vCPUs (AMD EPYC, Intel Xeon).", "r²SCAN bands of a bulk crystal, in VASP (2 atoms): 261 s on 16 vCPUs (Intel Xeon).", "PBEsol relaxation of a bulk crystal, in VASP, 4 runs (1 to 2 atoms): 5 to 17 s each on 16 vCPUs (AMD EPYC, Intel Xeon).", "PBEsol bands of a bulk crystal, in VASP (2 atoms): 81 s on 16 vCPUs (Intel Xeon).", "RPBE relaxation of a bulk crystal, in VASP, 4 runs (1 to 2 atoms): 8 to 15 s each on 16 vCPUs (AMD EPYC, Intel Xeon).", "RPBE bands of a bulk crystal, in VASP (2 atoms): 110 s on 16 vCPUs (Intel Xeon).", "PBEsol bands with spin–orbit coupling of a bulk crystal, in VASP (2 atoms): 362 s on 16 vCPUs (Intel Xeon).", "PBEsol relaxation of a film, in VASP, 2 runs (9 atoms): 137 to 304 s each on 16 vCPUs (AMD EPYC, Intel Xeon).", "r²SCAN relaxation of a film, in VASP (9 atoms): 281 s on 16 vCPUs (AMD EPYC).", "r²SCAN single point of a film, in VASP, 2 runs (9 atoms): 348 to 501 s each on 16 vCPUs (AMD EPYC).", "r²SCAN bands of a film, in VASP (9 atoms): 1,741 s on 16 vCPUs (AMD EPYC).", "r²SCAN single point of a bulk crystal, in VASP, 2 runs (1 to 2 atoms): 65 to 75 s each on 16 vCPUs (AMD EPYC, Intel Xeon).", "PBEsol bands of a film, in VASP (9 atoms): 869 s on 16 vCPUs (AMD EPYC).", "PBEsol single point of a bulk crystal, in VASP, 2 runs (1 to 2 atoms): 13 to 21 s each on 16 vCPUs (AMD EPYC, Intel Xeon).", "RPBE bands of a film, in VASP (9 atoms): 1,257 s on 16 vCPUs (Intel Xeon).", "RPBE single point of a bulk crystal, in VASP, 2 runs (1 to 2 atoms): 8 to 24 s each on 16 vCPUs (AMD EPYC).", "PBEsol bands with spin–orbit coupling of a film, in VASP (9 atoms): 5,509 s on 16 vCPUs (Intel Xeon)."]}